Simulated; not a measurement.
{"formula": "YCoO3", "space_group": "Pnma", "property": "orbital make-up of the electronic states", "method": {"name": "r²SCAN+U (U = 2.3 eV on Co), with Löwdin's projections of the states", "program": "our DFT code", "known_error": "In our tests on eleven compounds of Cr to Ni, VASP's U, which acts on other orbitals than our DFT code's, gave the d states 1 to 9 points more of the valence edge, in one made the lowest empty state another band's, and moved the d states' centre up by up to 0.4 eV and the anion's p down by up to 0.6 in the five where those were compared, while another choice of orbitals often changes a share by 10 to 60% of itself."}, "notes": ["Our DFT code projects the states on free atoms' orbitals, made orthogonal by Löwdin's method, and our own script averages over energy, so counts and shares are approximate.", "A shell's centre is the mean energy of the middle 80% of its filled states, over all its element's atoms, and its marks are the means around their 10% and 90% points. Its count includes its share of the bonds, so a formally empty shell has one too.", "What a shell has below the lowest energy that is counted, as in the 2s bands of N, O and F, is left out, so its count can be short.", "Energies are from the valence-band top, and states are counted down to −12 eV. A shell may have gaps between its marks, so its centre is a mean and needn't be a level. Weight in a distant band can pull a mark far out, and the centre too.", "The U lowers the filled states of the shell that it acts on and raises the empty ones, so these figures depend on its size.", "The shares of the highest filled and the lowest empty state are means over any states that are degenerate with them. Those within 0.3 eV can differ, since a flatter band nearby can outweigh that state.", "The rest of the states lies in shells that aren't named, such as most elements' outer s, or in no orbital, as between the atoms. Most metals' empty p shells aren't projected on, so their neighbours' counts and shares take in part of that weight.", "The d shell of Y is wide enough to take in part of the neighbours' states, so its weight in the filled states can be too high.", "The remaining notes are on the crystal's structure and ground state.", "A real form can lie above another if it is made at high pressure or temperature. DFT can also misrank two forms, as r²SCAN puts rutile above anatase, and hcp Co above bcc.", "In a compound of low-spin Fe, Co or Ni without moments, the gap in r²SCAN+U can be too wide as well as too narrow."], "caution": "The crystal's structure or ground state is in some doubt; see the notes after the results.", "values": {"filled_shells": {"Y 4d": {"electrons_per_atom": 1.2, "centre_eV": -3.06, "lower_mark_eV": -5.2, "upper_mark_eV": -0.7}, "Co 3d": {"electrons_per_atom": 7.1, "centre_eV": -2.17, "lower_mark_eV": -4.6, "upper_mark_eV": -0.2}, "O 2p": {"electrons_per_atom": 5.0, "centre_eV": -2.59, "lower_mark_eV": -4.9, "upper_mark_eV": -0.4}}, "shares_within_0.3_eV_of_the_valence_band_top_percent": {"O 2p": 53, "Co 3d": 43, "Y 4d": 2, "the rest": 2}, "shares_within_0.3_eV_of_the_conduction_band_bottom_percent": {"Co 3d": 79, "O 2p": 14, "Y 4d": 1, "the rest": 6}, "shares_of_the_highest_filled_state_percent": {"O 2p": 51, "Co 3d": 45, "Y 4d": 2, "the rest": 1}, "shares_of_the_lowest_empty_state_percent": {"Co 3d": 83, "O 2p": 9, "Y 4d": 2, "the rest": 5}}, "structure": {"cell": {"a": 5.405, "b": 7.372, "c": 5.144}, "sites": [["Y", "4c", 0.0678, 0.25, 0.4825], ["Co", "4a", 0, 0, 0], ["O", "4c", 0.4737, 0.25, 0.5961], ["O", "8d", 0.2004, 0.5488, 0.6956]], "relaxed_in": "r²SCAN+U (U = 2.3 eV on Co)", "starting_structure": "a calculated one from the Materials Project"}, "ground_state": {"method": "r²SCAN+U", "program": "our DFT code", "energy_above_hull_meV_per_atom": 17, "magnetic_order": "none"}, "notes_on_the_results": {"notes": ["The remaining notes are on the crystal's structure and ground state.", "The crystal's relaxation began in space group P-1 with 20 atoms in the primitive cell, and ended within 0.03 Å of the higher symmetry of space group Pnma.", "The crystal lies 17 meV per atom above another structure of this formula, one from our own calculations in space group P2_1/m."]}, "run_times": {"this_property": ["Our DFT code, r²SCAN+U single point with density of states (20 atoms, 100 k-points, 880-point k-mesh for the density of states): 31 s on 16 vCPUs (AMD EPYC)."]}}